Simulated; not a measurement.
{"formula": "Rb3AgMo2O8", "space_group": "P-3m1", "property": "refractive index and optical absorption", "method": {"name": "r²SCAN by independent particles, moved to HSE06's gap, without excitons, local fields, phonons or spin–orbit coupling", "program": "dft", "known_error": "In our tests on 54 crystals with direct gaps over 1.2 eV, it missed the refractive index measured below the gap by 3% on average, while Abbe numbers were about a quarter too high, and absorption near the edge was often only half the measured."}, "notes": ["The onsets share the error of HSE06's gap. In our tests on 35 oxides of early transition metals to which it gave over 4 eV, HSE06's gap was always wider than the measured one, mostly an edge of absorption, by 1.0 eV on average.", "The remaining notes are on the crystal's structure and ground state.", "r²SCAN puts Cu's and Ag's filled d levels too high, so such a compound's gap is typically 0.8 to 1.5 eV too narrow, and can close."], "caution": "Some of these results are doubtful; see the notes after them.", "values": {"refractive_index_at_long_wavelengths": 1.84, "electronic_permittivity": 3.38, "refractive_index_at_589_nm": 1.87, "refractive_index_at_589_nm_by_polarisation": {"across c": 1.87, "along c": 1.89}, "birefringence_at_long_wavelengths": 0.023, "birefringence_at_589_nm": 0.022, "abbe_number": 32, "onset_of_direct_absorption_at_1_per_μm_eV": 5.07, "onset_above_band_gap_eV": 0.05, "onset_of_direct_absorption_at_10_per_μm_eV": 5.16, "direct_absorption_at_589_nm_per_μm": 0, "efficiency_of_an_ideal_solar_cell_0.5_μm_thick_by_direct_absorption_percent": 0.0}, "structure": {"cell": {"a": 6.124, "c": 7.934}, "sites": [["Rb", "1a", 0, 0, 0], ["Rb", "2d", "1/3", "2/3", 0.3469], ["Ag", "1b", 0, 0, 0.5], ["Mo", "2d", "1/3", "2/3", 0.7836], ["O", "2d", "1/3", "2/3", 0.0046], ["O", "6i", 0.1772, 0.8228, 0.7023]], "relaxed_in": "r²SCAN", "starting_structure": "a calculated one from the Alexandria database"}, "ground_state": {"method": "r²SCAN", "program": "dft", "energy_above_hull_meV_per_atom": 2, "magnetic_order": "none"}, "notes_on_the_results": {"notes": ["Every transition is moved up by 1.27 eV, which makes the least direct gap 5.06 eV, as in HSE06. The band gap in HSE06 is 5.01 eV, and without phonons nothing is absorbed between the two.", "The transition across r²SCAN's least direct gap, at M, is forbidden or nearly so: its Kane energy 2|p|²/m is under 0.01 eV. The first transition at that point whose mean Kane energy is 1 eV or more lies 0.93 eV higher. But absorption is strong just above that gap, so the transition across the least direct gap doesn't describe the edge.", "The polarisations' onsets lie close together: their spread, from where one reaches 1 per μm to where all do, is 0.04 eV.", "Up to 12 eV, the mean ε₂, smoothed by 0.1 eV, has 6 peaks, of which the lowest in energy and the most prominent are 1.5 at 5.3 eV, 6.5 at 6.9 eV, 4.0 at 8.7 eV and 3.8 at 9.9 eV.", "Spin–orbit coupling, which is left out, narrows the band gap by 0.08 eV, and may move the onsets by as much."]}, "run_times": {"this_property": ["HSE06 single point with band energies (14 atoms, 18 k-points, bands at 2 k-points): 13 s on 16 vCPUs (AMD EPYC).", "r²SCAN single point with independent-particle optics (14 atoms, 100 k-points, 122 bands, k·p interpolation between the k-points): 46 s on 4 vCPUs (Intel Xeon).", "r²SCAN single point with independent-particle optics (14 atoms, 100 k-points, 1 k-point for the optics, 38 empty bands): 13 s on 4 vCPUs (Intel Xeon).", "Together these used 7.4 vCPU-minutes."]}}